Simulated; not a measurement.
{"formula": "RbNa2Cu3P2", "space_group": "R-3m", "property": "refractive index and optical absorption", "method": {"name": "r²SCAN by independent particles, moved to HSE06's gap, without excitons, local fields, phonons or spin–orbit coupling", "program": "dft", "known_error": "In our tests on 54 crystals with direct gaps over 1.2 eV, it missed the refractive index measured below the gap by 3% on average, while Abbe numbers were about a quarter too high, and absorption near the edge was often only half the measured."}, "notes": ["The onsets share the error of HSE06's gap. In our tests on 80 compounds of Cu or Ag, HSE06 missed the measured gap by 0.35 eV on average, and was usually too narrow.", "Coordinates of k are in the reciprocal axes of the conventional cell."], "structure": {"cell": {"a": 5.316, "c": 19.89}, "sites": [["Rb", "3a", 0, 0, 0], ["Na", "6c", 0, 0, 0.4127], ["Cu", "9d", 0.5, 0, 0.5], ["P", "6c", 0, 0, 0.2488]], "relaxed_in": "r²SCAN", "starting_structure": "a calculated one from the Open Quantum Materials Database"}, "values": {"refractive_index_at_long_wavelengths": 2.95, "electronic_permittivity": 8.68, "refractive_index_at_589_nm": 3.97, "refractive_index_at_589_nm_by_polarisation": {"across c": 4.39, "along c": 2.99}, "birefringence_at_long_wavelengths": 0.443, "birefringence_at_589_nm": 1.392, "abbe_number": null, "onset_of_direct_absorption_at_1_per_μm_eV": 1.33, "onset_above_band_gap_eV": 0.01, "onset_of_direct_absorption_at_10_per_μm_eV": 1.99, "direct_absorption_at_589_nm_per_μm": 14, "efficiency_of_an_ideal_solar_cell_0.5_μm_thick_by_direct_absorption_percent": 32.8}, "ground_state": {"method": "r²SCAN", "program": "dft", "energy_above_hull_meV_per_atom": 0, "magnetic_order": "none"}, "notes_on_the_results": {"notes": ["Every transition is moved up by 0.62 eV, which makes the least direct gap 1.31 eV, as in HSE06. That is also its band gap.", "The transition across r²SCAN's least direct gap, at the zone-boundary point k = (0, 0, 1.5), is allowed: its Kane energy 2|p|²/m is 2.68 eV, as a mean over polarisations (4.0 across c and 0.00 along c). That is summed over the 2 transitions within about 0.03 eV of the lowest.", "Some polarisation reaches 1 per μm at 1.32 eV, and at 2.16 eV all of them do, a spread of 0.84 eV. By axis, it is first reached at 1.32 eV across c and 2.16 eV along c.", "Up to 8 eV, the mean ε₂, smoothed by 0.1 eV, has peaks of 10 at 2.7 eV, 8.9 at 3.4 eV and 9.5 at 4.6 eV.", "Light of 589 nm lies above the direct gap, so the index there is the real part of a complex one, which we haven't tested and which can change fast with the wavelength. The mean index doesn't rise from 656 nm to 486, where it is 3.59 and 3.27, so it has no Abbe number.", "Sunlight (AM1.5G) offers 35.5 mA/cm² above the band gap of 1.31 eV, of which a film 500 nm thick on a mirror, with no reflection at its front, absorbs 34.9. With only the radiative loss of a perfect absorber with that gap, a film's efficiency would be 32.8%.", "The remaining notes are on the crystal's structure and ground state.", "At its size, the gap in r²SCAN is typically 20 to 40% too narrow, by our tests, and can be under half the real one."]}, "run_times": {"this_property": ["HSE06 single point with band energies (8 atoms, 108 k-points, bands at 1 k-point): 15 s on 16 vCPUs (Intel Xeon).", "r²SCAN single point with independent-particle optics (8 atoms, 196 k-points, 79 bands, k·p interpolation between the k-points): 58 s on 4 vCPUs (Intel Xeon).", "r²SCAN single point with independent-particle optics (8 atoms, 196 k-points, 1 k-point for the optics, 12 empty bands): 19 s on 4 vCPUs (Intel Xeon).", "Together these used 9.1 vCPU-minutes."]}}